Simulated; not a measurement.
{"formula": "KNa2MnBr6", "space_group": "P1", "property": "effective masses", "method": {"name": "r²SCAN+U+rVV10 without spin–orbit coupling or phonons, as the bare bands' conductivity masses, averaged over each edge's carriers at 300 K", "program": "The DFT code and BoltzTraP2 26.3.1"}, "notes": ["A carrier's mass is the harmonic mean over directions.", "The distance to the next band is the least at one k-point, among the states within 0.1 eV of the edge.", "A density-of-states mass is that of one band with both spins which would hold as many carriers.", "The moments are held in their order, which a real crystal may have lost at 300 K. Another order, even of nearly the same energy, can halve or double a heavy mass.", "These masses can depend strongly on the U, and with the same U two codes differed by a quarter in one of our tests. Real carriers in such a crystal may hop as small polarons, which are left out.", "Coordinates of k are in the reciprocal axes of the conventional cell.", "The remaining notes are on the crystal's structure and ground state.", "In our tests on five chlorides and bromides, the gap in r²SCAN with a U was up to 1.5 eV too narrow.", "r²SCAN+U+rVV10 can choose the wrong magnetic order, or give one to a crystal that really has none."], "caution": "Some of these results are doubtful; see the notes after them.", "structure": {"cell": {"a": 7.148, "b": 7.139, "c": 7.626, "alpha": 65.97, "beta": 62.82, "gamma": 63.63}, "sites": [["K", "1a", 0, 0, 0], ["Na", "1a", 0.2809, 0.2874, 0.132], ["Na", "1a", 0.8202, 0.8195, 0.5735], ["Mn", "1a", 0.4816, 0.487, 0.5521], ["Br", "1a", 0.1049, 0.4436, 0.7813], ["Br", "1a", 0.2512, 0.8574, 0.3208], ["Br", "1a", 0.4393, 0.6708, 0.7919], ["Br", "1a", 0.5561, 0.2574, 0.3369], ["Br", "1a", 0.6576, 0.1127, 0.8037], ["Br", "1a", 0.8408, 0.5703, 0.3287]], "relaxed_in": "r²SCAN+U+rVV10 (U = 1.7 eV on Mn)", "starting_structure": "a calculated one from the Alexandria database"}, "values": {"electron_mass_mₑ": 9.9, "electron_masses_by_direction_mₑ": {"at 5° from [110]": 5.4, "at 20° from [1−1−1]": 11, "at 23° from [1−11]": 35}, "electron_density_of_states_mass_mₑ": 7.8, "effective_density_of_conduction_states_at_300_K_per_cm3": 5.4e+20, "conduction_bottom_at": "near k = (0.38, 0.38, −0.14)", "distance_to_the_next_conduction_band_of_its_spin_eV": 4.21, "distance_to_the_conduction_bottom_of_the_other_spin_eV": 2.98, "hole_mass_mₑ": 13, "hole_masses_by_direction_mₑ": {"at 18° from [1−11]": 6.3, "at 14° from [1−1−1]": 21, "at 20° from [11−1]": 30}, "hole_density_of_states_mass_mₑ": 8.7, "effective_density_of_valence_states_at_300_K_per_cm3": 6.5e+20, "valence_top_at": "near k = (0.17, 0.13, 0.43)", "distance_to_the_next_valence_band_of_its_spin_eV": 0.21, "distance_to_the_valence_top_of_the_other_spin_eV": 0.23}, "ground_state": {"method": "r²SCAN+U+rVV10", "program": "dft", "energy_above_hull_meV_per_atom": 95, "magnetic_order": "ferromagnetic", "kind_of_order_is_decided_in_this_method": false}, "notes_on_the_results": {"notes": ["HSE06 puts the conduction bottom at zone-boundary point k = (0.5, 0.5, 0), so the electrons' masses may differ from these.", "The gap of these bands, 0.36 eV, is well under HSE06's, 1.14, so their edges may be other states than the real ones, or have other shapes.", "The real crystal may be a metal, without these band edges.", "The remaining notes are on the crystal's structure and ground state.", "The magnetic order is undecided, since the lowest states are too close to rank with confidence."], "on_the_method": {"known_error": "We have no test on magnets or on bands as narrow as its electrons' and holes', whose masses depend strongly on the functional and the U, and whose real carriers often hop as small polarons."}}, "run_times": {"this_property": ["r²SCAN+U+rVV10 single point with band energies, 6 runs (10 atoms, 144 k-points, spin-polarised): from 36 s (bands at 92 k-points) to 2.0 min (bands at 320 k-points) on 16 vCPUs (Intel Xeon), summing to 6.7 min.", "BoltzTraP2, band interpolation and Boltzmann transport (10 atoms, 8 bands, 360 irreducible k-points): 9 s on 4 vCPUs (AMD EPYC).", "Together these used 1.8 vCPU-hours."]}}